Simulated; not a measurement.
{"step": "SiH2F2* → SiH2F* + F*", "face": "TaSi₂(10-12)", "about": "Part of a network of reactions for the thermal atomic layer deposition of TaSi2 on itself. The slab was cut from the crystal at rev-vdW-DF2's lattice (a = 4.800, c = 6.586 Å), and is 7.6 Å thick, with its lowest 52% of atoms held and Si outermost. In rev-vdW-DF2 it had the lowest surface energy of 24 endings of 6 low-index faces that aren't polar, each in its smallest cell, at chemical potentials midway between those of the film's equilibria with its two neighbouring solids. In rev-vdW-DF2's tests of this slab with Cl, CO and an adatom, a finer k-mesh than the energies' moved an energy of adsorption by up to 0.009 eV (0.6%), a wider cell (where the site was the same) by 0.01 eV (0.7%), and more held layers by 0.06 eV (3.8%), where the percentages are of those energies' mean size.", "method": "Plane-wave PAW DFT in our DFT code. rev-vdW-DF2 made the structures and vibrations, from starts that learned potentials proposed, and r²SCAN+rVV10, optB88-vdW and RPBE are single points on those structures. optB88-vdW is close kin to rev-vdW-DF2, so their agreement shows little, and RPBE has no dispersion, so it binds large fragments too weakly. A star marks what is adsorbed. Each fragment is alone in its cell on a clean face, where a film that grows is crowded and rough. Energies are electronic, with no zero-point energy unless they say so. The slab is Ta27Si60, with its lowest 45 atoms held, in a cell of 1.53 nm² by 22.5 Å, with a dipole correction. Its k-mesh is 2×2 shifted for structures and 3×3 shifted for energies, which are extrapolated from a Gaussian smearing of 0.2 eV. Each energy had a search for lower electronic states. rev-vdW-DF2's also tested for a magnet, and the other methods have spin only where it found one. Wavenumbers are with the slab held still, so by the reduced mass the stretch of a bond to one of its atoms is too low, by up to about half where that atom is much the lighter. Reactants and products are each at their lowest found, and apart, from runs that aren't among those timed here. For a metal complex that any cycle doses, a whole silane, H2, O2, O3 and N2O, that is only among the forms in which it lands from the gas. Free molecules and solids were relaxed in rev-vdW-DF2 too, in cells and meshes of their own, and each method has one cutoff for them and the slab. Atoms count as bonded within 1.22 times the sum of their covalent radii plus 0.1 Å, and hollows of different stacking aren't told apart.", "search": "The learned potential PET-MAD began 18 scans and 40 guesses with the bonds half made, and refined the lowest, which it also tried at 24 other places. Another learned potential climbed from 32 copies of the lowest tops. DFT tried 4 of the lowest paths, and a lower one may exist. Moves between sites and conformers are taken to be faster than the step. One calculator jumped between all these structures, which is the likely cause of any warning on its trajectory's energy.", "known_errors": ["Against 15 barriers of small molecules on Ru, Rh, Ir and NiAl, derived from measurements (three are those of functionals that match molecular beams, one of them RPBE), the mean absolute error was 0.41 eV (46% of the mean size) in rev-vdW-DF2, 0.50 (55%) in r²SCAN+rVV10, 0.35 (39%) in optB88-vdW and 0.16 (18%) in RPBE. On average rev-vdW-DF2 put the 7 from the gas 0.56 eV (77%) too low, the 5 splittings on the surface 0.29 eV (31%) too low and the 3 recombinations 0.28 eV (22%) too high. In rev-vdW-DF2, 29 differences between them of over 0.2 eV (0.87 on average) were 58% off, and 86% had the right sign. So rev-vdW-DF2 missed our pass mark (0.2 eV and 25%, with differences under 50% off and 85% right in sign). RPBE met it. Trends between faces are barely tested. No measured case had a halogen, a precursor or a large ligand, or was on Mo or a silicide.", "A random 162 steps were searched again on PET-MAD alone, about three times as hard and from another seed. In rev-vdW-DF2 its top was over 0.1 eV lower (about 14% of a typical barrier) in 24, and that much higher in 11. Only 10 of the lower ones were converged saddles that lead to the products, and those were at most 0.5 eV lower.", "As a test of the program alone, VASP made r²SCAN+rVV10 single points on the same structures for 1099 steps of smaller fragments without spin. Its barriers differed from our DFT code's by a mean 0.004 eV (0.6% of their mean size), and by at most 0.03."], "outcome": "The top is a saddle that was converged on DFT's forces, with a negative curvature along its mode. DFT relaxations from its two sides gave the structures before and after it. Those could stop at 0.05 eV/Å, so either may be a shelf and no true minimum.", "top_above_the_reactants_eV": {"rev-vdW-DF2": 0.58, "r²SCAN+rVV10": 0.62, "optB88-vdW": 0.63, "RPBE": 0.58, "range": "0.05 eV, 8% of their mean size (0.05 eV without RPBE)"}, "top_above_the_free_molecule_eV": {"rev-vdW-DF2": -0.23, "r²SCAN+rVV10": -0.33, "optB88-vdW": -0.04, "RPBE": 0.46, "range": "0.79 eV, 298% of their mean size (0.29 eV without RPBE)", "signs": "differ, but only by RPBE's"}, "reaction_energy_eV": {"rev-vdW-DF2": 0.11, "r²SCAN+rVV10": 0.18, "optB88-vdW": -0.01, "RPBE": -0.01, "range": "0.19 eV, of values near zero (0.19 eV without RPBE)", "signs": "too near zero to tell"}, "rates": {"about": "By transition-state theory, at kT/h over the highest in free energy of the top and the two sides, with no tunnelling, diffusion or count of equivalent paths. Where two fragments meet, a constant is per site, and is to be multiplied by both coverages. The adsorbate's atoms vibrate harmonically on a rigid slab, with imaginary modes and those under 50 cm⁻¹ raised to that, which understates the entropy of what is loosely bound.", "°C": [200, 300, 400], "forward": {"rev-vdW-DF2_zero_point_change_to_the_top_eV": -0.04, "rev-vdW-DF2_prefactor_over_the_top_at_300_°C_per_s": "3.5e+12", "log10_rate_constant_per_s": {"rev-vdW-DF2": [6.8, 7.8, 8.6], "r²SCAN+rVV10": [6.3, 7.4, 8.2], "optB88-vdW": [6.2, 7.4, 8.2], "RPBE": [6.8, 7.8, 8.5], "range": [0.6, 0.4, 0.4], "range_without_RPBE": [0.6, 0.4, 0.4]}}, "backward": {"rev-vdW-DF2_zero_point_change_to_the_top_eV": -0.04, "rev-vdW-DF2_prefactor_over_the_top_at_300_°C_per_s": "1.0e+12", "log10_rate_constant_per_s": {"rev-vdW-DF2": [7.5, 8.3, 8.8], "r²SCAN+rVV10": [7.8, 8.5, 9.0], "optB88-vdW": [5.6, 6.7, 7.5], "RPBE": [6.2, 7.2, 7.9], "range": [2.2, 1.8, 1.5], "range_without_RPBE": [2.2, 1.8, 1.5]}}, "from_the_gas": {"about": "Of an ideal gas that is trapped at every collision, and then either leaves or takes this step, on 15 sites a nm².", "collisions_per_site_and_s_at_10_Pa": [9800.0, 8900.0, 8200.0], "log10_chance_per_collision": {"rev-vdW-DF2": [-2.0, -2.4, -2.6], "r²SCAN+rVV10": [-1.0, -1.5, -1.9], "optB88-vdW": [-4.0, -4.1, -4.1], "RPBE": [-9.3, -8.4, -7.8], "range": [8.3, 6.9, 5.9], "range_without_RPBE": [3.0, 2.6, 2.2]}}}, "in_rev-vdW-DF2": {"apart": {"SiH2F2*": "Si to 1 Si and 2 Ta; H to 1 Ta (×2)", "F*": "F to 1 Si", "SiH2F*": "Si to 1 Si and 1 Ta; H to 1 Ta"}, "along_the_path": {"before": {"eV_against_the_top_on_the_structures_mesh": -0.57, "parting_F1–Si2_Å": 1.62, "bonded": "Si to 1 Si and 2 Ta; H to 1 Ta (×2)"}, "top": {"eV_against_the_top_on_the_structures_mesh": 0.0, "parting_F1–Si2_Å": 2.18, "bonded": "F to 1 Si; Si to 1 Si and 2 Ta; H to 1 Ta (×2)"}, "after": {"eV_against_the_top_on_the_structures_mesh": -0.31, "parting_F1–Si2_Å": 3.26, "bonded": "F to 1 Si; Si to 2 Si and 2 Ta; H to 1 Ta (×2)"}}, "at_the_top": {"bonds_to_the_slab_Å": {"F1–Si(s)": [1.74], "Si2–Ta(s)": [2.53, 2.55], "Si2–Si(s)": [2.66], "H3–Ta(s)": [1.89], "H4–Ta(s)": [1.9]}, "own_bonds_Å": {"F1–Si2": 2.18, "Si2–H3": 1.72, "Si2–H4": 1.73, "Si2–F5": 1.6}, "bader_charge_e": -1.17, "bader_charges_e": {"F1": -0.88, "Si2": 1.59, "H3": -0.53, "H4": -0.51, "F5": -0.84}, "work_function_eV": {"clean": 4.94, "with_it": 5.02}, "d_band_centre_of_the_bonded_atoms_when_clean_eV": 0.62, "largest_move_of_a_slab_atom_Å": 0.18, "wavenumbers_cm-1": "178i 114 116 159 214 268 278 470 622 629 883 966 1072 1496 1524", "structure_Å": "F1 0.00 0.00 1.73; Si2 -1.76 -1.06 1.02; H3 -0.50 -2.22 1.17; H4 -2.14 0.60 0.76; F5 -2.32 -1.17 2.51; Si(s) 0.50 -0.05 0.06; Ta(s) -1.97 0.33 -1.11; Ta(s) -0.60 -2.52 -0.69"}}, "run_times": ["a search for a fragment's poses with the learned potential PET-MAD (92 atoms): 369 s on 16 vCPUs (AMD EPYC).", "a search for a step's saddles with the learned potential PET-MAD (92 atoms): 458 s on 16 vCPUs (AMD EPYC).", "rev-vdW-DF2 search for a saddle and its ends in our DFT code, with the learned potential PET-MAD choosing the steps, 2 runs (92 atoms): 347 to 765 s each on 16 vCPUs (AMD EPYC).", "rev-vdW-DF2 relaxation of a slab in our DFT code (87 atoms): 36 s on 16 vCPUs (AMD EPYC).", "rev-vdW-DF2 single point on a slab in our DFT code, with a search for lower electronic states, 3 runs (87 to 92 atoms): 24 to 279 s each on 16 vCPUs (AMD EPYC).", "r²SCAN+rVV10 single point on a slab in our DFT code, with a search for lower electronic states, 2 runs (87 to 92 atoms): 109 to 158 s each on 16 vCPUs (AMD EPYC).", "optB88-vdW single point on a slab in our DFT code, with a search for lower electronic states, 2 runs (87 to 92 atoms): 45 to 50 s each on 16 vCPUs (AMD EPYC).", "RPBE single point on a slab in our DFT code, with a search for lower electronic states, 2 runs (87 to 92 atoms): 39 to 69 s each on 16 vCPUs (AMD EPYC, Intel Xeon).", "searches for saddles and their ends with a learned potential, and not DFT (92 atoms): 16 s on one shared H100.", "rev-vdW-DF2 force constants of an adsorbate by finite differences in our DFT code (92 atoms): 405 s on 16 vCPUs (AMD EPYC)."]}